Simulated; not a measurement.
{"formula": "Ca2Pd4Ge3Si", "space_group": "P-4m2", "property": "Bader charges", "method": {"name": "r²SCAN, with Bader's analysis of the density", "program": "our DFT code", "known_error": "In our tests on over 100 crystals, our DFT code's and VASP's mean charges of an element differed by 0.01 e in the median, and by about 0.3 e at most, in perchlorates, where our DFT code's match a calculation with all the electrons."}, "notes": ["Sites are numbered by element in the order of the structure's list, and are given only where an element's atoms differ by 0.05 e or more.", "A Bader charge is not an oxidation state: in a salt it's usually smaller, and in an alloy it also counts how the atoms share the space.", "Our own script averages the atoms' charges, and gives any maximum of the density on a bond between two like atoms of a non-metal or metalloid to those atoms.", "Electrons between the atoms, as in an electride, count as an atom's unless the density has a maximum there."], "values": {"mean_charges_e": {"Ca": 1.44, "Pd": -0.79, "Ge": 0.01, "Si": 0.28}, "charges_of_unlike_sites_e": {"Pd1": -0.58, "Pd2": -0.58, "Pd3": -1.01, "Ge1": 0.1, "Ge2": -0.04}, "mean_basin_volumes_Å3": {"Ca": 13.8, "Pd": 21.2, "Ge": 18.4, "Si": 16.5}}, "structure": {"cell": {"a": 4.239, "c": 10.254}, "sites": [["Ca", "2g", 0, 0.5, 0.2548], ["Pd", "1a", 0, 0, 0], ["Pd", "1b", 0.5, 0.5, 0], ["Pd", "2g", 0, 0.5, 0.6255], ["Ge", "1c", 0.5, 0.5, 0.5], ["Ge", "2g", 0, 0.5, 0.8689], ["Si", "1d", 0, 0, 0.5]], "relaxed_in": "r²SCAN", "starting_structure": "a calculated one from the Alexandria database"}, "ground_state": {"method": "r²SCAN", "program": "our DFT code", "energy_above_hull_meV_per_atom": 46, "magnetic_order": "none"}, "run_times": {"this_property": ["Our DFT code, r²SCAN single point with Bader charges (10 atoms, 486 k-points): 34 s on 4 vCPUs (AMD EPYC)."]}}